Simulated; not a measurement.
{"formula": "Mg5RhCu4", "space_group": "P4/mmm", "property": "plasma frequency and Fermi velocity", "method": {"name": "r²SCAN", "program": "The DFT code and BoltzTraP2 26.3.1", "known_error": "In our tests on 28 metals, its plasma frequencies missed the measured ones by 13% in the median and were mostly too high, most of all in the magnets Fe and FeSn, at 1.7 and 2.6 times the measured."}, "notes": ["BoltzTraP2 interpolated the bands from 2189 irreducible k-points. The sums over the Fermi surface are at 300 K, without spin–orbit coupling. The plasma frequency is Drude's, unscreened. All electrons are taken to have one mean free path λ, which isn't calculated. Correlations that make electrons heavier are left out."], "structure": {"cell": {"a": 3.136, "c": 15.359}, "sites": [["Mg", "1a", 0, 0, 0], ["Mg", "2g", 0, 0, 0.2013], ["Mg", "2g", 0, 0, 0.4043], ["Rh", "1d", 0.5, 0.5, 0.5], ["Cu", "2h", 0.5, 0.5, 0.1013], ["Cu", "2h", 0.5, 0.5, 0.3031]], "relaxed_in": "r²SCAN", "starting_structure": "a calculated one from the Alexandria database"}, "values": {"plasma_frequency_eV": 6.38, "rms_fermi_velocity_1e5_m_per_s": 8.99, "resistivity_times_mean_free_path_1e-16_ohm_m2": 11.5, "lowest_plasma_frequency_eV": 5.44, "highest_plasma_frequency_eV": 6.81, "resistivity_times_mean_free_path_along_best_axis_1e-16_ohm_m2": 10.3, "resistivity_times_mean_free_path_along_worst_axis_1e-16_ohm_m2": 14.7}, "ground_state": {"method": "r²SCAN", "program": "dft", "energy_above_hull_meV_per_atom": 61, "magnetic_order": "none"}, "notes_on_the_results": {"notes": ["The plasma frequency is 6.81 eV in the ab plane and 5.44 along c, with a root mean square of 6.38. On their own k-mesh, these sums have 0.29 states per eV and atom at the Fermi level.", "The resistivity times λ is 10.3 × 10⁻¹⁶ Ω m² in the ab plane and 14.7 along c, with a harmonic mean of 11.5."]}, "run_times": {"this_property": ["r²SCAN single point with band energies (10 atoms, 324 k-points, bands at 63 k-points): 15 s on 4 vCPUs (AMD EPYC).", "r²SCAN single point with band energies, 9 runs (10 atoms, 324 k-points): from 9 s (bands at 144 k-points) to 29 s (bands at 1,094 k-points) on 16 vCPUs, summing to 2.4 min.", "BoltzTraP2, band interpolation and Boltzmann transport, 5 runs (10 atoms, 9 bands): from 21 s (63 irreducible k-points) to 60 s (2,189 irreducible k-points) on 4 vCPUs (AMD EPYC), summing to 2.6 min.", "Together these used 50 vCPU-minutes."]}}